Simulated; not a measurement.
{"formula": "ZrPdIn", "space_group": "P6_3/mmc", "property": "plasma frequency and Fermi velocity", "method": {"name": "r²SCAN", "program": "The DFT code and BoltzTraP2 26.3.1", "known_error": "In our tests on 28 metals, its plasma frequencies missed the measured ones by 13% in the median and were mostly too high, most of all in the magnets Fe and FeSn, at 1.7 and 2.6 times the measured."}, "notes": ["BoltzTraP2 interpolated the bands from 144 irreducible k-points. The sums over the Fermi surface are at 300 K, without spin–orbit coupling. The plasma frequency is Drude's, unscreened. All electrons are taken to have one mean free path λ, which isn't calculated. Correlations that make electrons heavier are left out."], "caution": "The crystal's structure or ground state is in some doubt; see the notes after the results.", "values": {"plasma_frequency_eV": 4.94, "rms_fermi_velocity_1e5_m_per_s": 5.99, "resistivity_times_mean_free_path_1e-16_ohm_m2": 12.6, "lowest_plasma_frequency_eV": 2.89, "highest_plasma_frequency_eV": 7.52, "resistivity_times_mean_free_path_along_best_axis_1e-16_ohm_m2": 5.92, "resistivity_times_mean_free_path_along_worst_axis_1e-16_ohm_m2": 29.0}, "structure": {"cell": {"a": 4.752, "c": 5.821}, "sites": [["Zr", "2a", 0, 0, 0], ["Pd", "2c", "1/3", "2/3", 0.25], ["In", "2d", "1/3", "2/3", 0.75]], "relaxed_in": "r²SCAN", "starting_structure": "a calculated one from the Alexandria database"}, "ground_state": {"method": "r²SCAN", "program": "dft", "energy_above_hull_meV_per_atom": 34, "magnetic_order": "none"}, "notes_on_the_results": {"notes": ["The plasma frequency is 2.89 eV in the ab plane and 7.52 along c, with a root mean square of 4.94. On their own k-mesh, these sums have 0.49 states per eV and atom at the Fermi level.", "The resistivity times λ is 29.0 × 10⁻¹⁶ Ω m² in the ab plane and 5.92 along c, with a harmonic mean of 12.6.", "The remaining notes are on the crystal's structure and ground state.", "The crystal lies 34 meV per atom above another structure of this formula, one from our own calculations in space group P-62c."]}, "run_times": {"this_property": ["r²SCAN single point with band energies, 2 runs (6 atoms, 448 k-points): 9 s (bands at 70 k-points) and 9 s (bands at 144 k-points) on 4 vCPUs (AMD EPYC).", "r²SCAN single point with band energies (6 atoms, 448 k-points, bands at 320 k-points): 6 s on 16 vCPUs (AMD EPYC).", "BoltzTraP2, band interpolation and Boltzmann transport, 2 runs (6 atoms, 7 bands): 8 s (70 irreducible k-points) and 8 s (144 irreducible k-points) on 4 vCPUs (AMD EPYC).", "Together these used 3.9 vCPU-minutes."]}}